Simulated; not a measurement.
{"formula": "SrZrV2O8", "space_group": "P-3m1", "property": "dielectric response", "method": {"name": "r²SCAN perturbation theory, at 0 K", "program": "dft"}, "notes": ["The indices and the reflectance, at normal incidence, hold well below the gap and above the vibrations, and the polarisability is by Clausius and Mossotti's relation. A single permittivity is a mean over directions, and the single index and the reflectance follow from the mean electronic permittivity. The principal indices are listed lowest first, and the birefringence is their spread.", "Tensors have x along a and y in the plane of a and b, and a Born tensor is that of the atom at its site's listed position, with a row for each direction of the field. An element's sites are numbered in the structure's order.", "The listed frequencies are harmonic, at Γ and transverse, with each degenerate set given once, and a negative one is imaginary. Stability away from Γ wasn't calculated.", "The remaining notes are on the crystal's structure and ground state.", "In our tests on thirteen oxides of pentavalent V, the gap in r²SCAN was from 13% narrower than the measured one to 30% wider, and more often wider."], "caution": "Some of these results are doubtful; see the notes after them.", "values": {"static_permittivity": null, "electronic_permittivity": 3.75, "ionic_permittivity": null, "refractive_index": 1.94, "principal_refractive_indices": [1.881, 1.965, 1.965], "birefringence": 0.085, "reflectance_below_the_gap": 0.102, "electronic_polarisability_Å3_per_formula_unit": 21.5, "static_permittivity_tensor": null, "electronic_permittivity_tensor": [[3.86, 0, 0], [0, 3.86, 0], [0, 0, 3.54]], "born_charges_e": [{"site": "Sr", "mean": 2.57, "tensor": [[2.53, 0, 0], [0, 2.53, 0], [0, 0, 2.66]]}, {"site": "Zr", "mean": 6.96, "tensor": [[6.95, 0, 0], [0, 6.95, 0], [0, 0, 6.97]]}, {"site": "V", "mean": 4.15, "tensor": [[4.53, 0, 0], [0, 4.53, 0], [0, 0, 3.38]]}, {"site": "O1", "mean": -1.41, "tensor": [[-0.82, 0, 0], [0, -0.82, 0], [0, 0, -2.57]]}, {"site": "O2", "mean": -2.5, "tensor": [[-3.76, 1.64, 1.53], [1.64, -1.87, -0.88], [1.07, -0.62, -1.87]]}], "infrared_active_frequencies_cm-1": [-54, 150, 163, 216, 300, 312, 377, 407, 723, 866, 972], "permittivity_that_each_adds": null, "other_optical_frequencies_cm-1": [72, 103, 107, 185, 220, 348, 403, 423, 753, 961, 981], "highest_polar_longitudinal_frequency_cm-1": 1010}, "structure": {"cell": {"a": 5.61, "c": 6.902}, "sites": [["Sr", "1a", 0, 0, 0], ["Zr", "1b", 0, 0, 0.5], ["V", "2d", "1/3", "2/3", 0.2285], ["O", "2d", "1/3", "2/3", 0.9921], ["O", "6i", 0.1637, 0.8363, 0.3062]], "relaxed_in": "r²SCAN", "starting_structure": "a calculated one from the Alexandria database"}, "ground_state": {"method": "r²SCAN", "program": "dft", "energy_above_hull_meV_per_atom": 18, "magnetic_order": "none"}, "notes_on_the_results": {"notes": ["The static permittivity is too unsure to count as a result. A vibration at Γ is imaginary, at 54i cm⁻¹, so in r²SCAN the crystal would distort, unless zero-point motion or heat holds it. The ions' response holds only at a minimum. Moving the atoms along the vibration at 54i cm⁻¹ would lower the space group to Cm or C2, or further, depending on how its components are combined. From the electrons and the real vibrations alone, the static permittivity would be 13.5 in the plane of a and b and 9.22 along c, with a mean of 12.1. That leaves out a polar vibration that came out imaginary or at zero, so a real crystal's value may be far higher for a field along that vibration's dipole.", "The lowest optical vibration's kinetic energy is 56% Sr and 33% O, and the highest one's 73% O and 27% V.", "By site, the lowest vibration's kinetic energy is 56% Sr and 26% O1.", "The structure's symmetry forbids piezoelectricity."], "on_the_method": {"known_error": "In our tests against measurements, in r²SCAN, electronic permittivities under 5, in transition metals' compounds, were typically 10% off (4 crystals)."}}, "run_times": {"this_property": ["r²SCAN DFPT Γ-point phonons, permittivity and Born charges with their ground state (12 atoms, 4×4×4 k-mesh, further k-points of its own for the field's response): 21 s on 16 vCPUs (Intel Xeon)."]}}